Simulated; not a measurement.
{"formula": "UO2", "space_group": "Fm-3m", "property": "the elastic constants, and the bulk, shear and Young's moduli", "method": {"name": "small strains, starting from the crystal as relaxed in MS2", "program": "VASP 6.6.1", "run_in": "MS2", "as_run": ["VASP strained the relaxed crystal, in MS2."], "in_general": "The cell is strained slightly along each independent direction, its atoms are relaxed, and the elastic constants are read from the stresses, in the ground state's own method and magnetic order. The moduli are Hill's means for a dense polycrystal at 0 K. They say how a perfect crystal gives at first, and nothing of when it yields or breaks. Our DFT code, VASP or ABINIT gives the forces and stresses, and our own scripts fit the constants to them. Outside our DFT code they also relax the atoms, and they correct VASP's stress for its cutoff."}, "notes": ["VASP strained the relaxed crystal, in MS2."], "caution": "Some of these results are doubtful; see the notes after them.", "structure": {"cell": {"a": 5.42}, "sites": [["U", "4a", 0, 0, 0], ["O", "8c", 0.25, 0.25, 0.25]], "relaxed_in": "MS2", "starting_structure": "a measured one from the Crystallography Open Database"}, "values": {"bulk_modulus_in_GPa": null, "shear_modulus_in_GPa": null, "Young's_modulus_in_GPa": null}, "notes_on_the_results": {"notes": ["Stiffness: no reliable result. A strained cell lies 0.5 meV per atom lower than it would if its stress were linear in the strain, so the stresses give no reliable elastic constants. That can happen where a strain lets an open shell's orbitals or spins settle into another state, or where the crystal is near an instability.", "A linear fit to the stresses all the same gives, in GPa, C₁₁ = 386, C₁₂ = 117, C₄₄ = 47.4 (atoms relaxed under strains of about 1%, averaged over magnetic domains). Hill's mean of those gives a bulk modulus of 206 GPa and a shear modulus of 73.2 GPa. These numbers may be far off, and don't count as results."]}, "run_times": {"this_calculation": ["The learned potential PET-OMat, finite-difference Hessian to precondition DFT's relaxation, 5 runs (6 atoms): 9 to 12 s each on 4 vCPUs (Intel Xeon), summing to 51 s.", "VASP, MS2 relaxation in a fixed cell for the elastic constants, 5 runs (6 atoms, 864 k-points, spin-polarised): from 3.2 min (1 step) to 61 min (5 steps) on 16 vCPUs, summing to 2.6 h.", "Together these used 41 vCPU-hours."]}}